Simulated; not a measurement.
{"formula": "Sr3Zr2O7", "space_group": "I4/mmm", "property": "effective masses", "method": {"name": "r²SCAN without spin–orbit coupling or phonons, as the bare bands' conductivity masses, averaged over each edge's carriers at 300 K", "program": "The DFT code and BoltzTraP2 26.3.1", "known_error": "In our tests against HSE06 with spin–orbit coupling, r²SCAN's mean masses were 8% off for the electrons of 12 semiconductors and 13% off for the holes of nine, which were mostly too light."}, "notes": ["A carrier's mass is the harmonic mean over directions.", "The distance to the next band is the least at one k-point, among the states within 0.1 eV of the edge.", "Coordinates of k are in the reciprocal axes of the conventional cell.", "The remaining notes are on the crystal's structure and ground state.", "The gap in r²SCAN is typically 20 to 30% too narrow, by our tests."], "values": {"electron_mass_mₑ": 0.57, "electron_masses_by_direction_mₑ": {"in the ab plane": 0.38, "along c": 49}, "electron_density_of_states_mass_mₑ": 1.1, "effective_density_of_conduction_states_at_300_K_per_cm3": 2.9e+19, "conduction_bottom_at": "Γ", "distance_to_the_next_conduction_band_eV": 0.15, "hole_mass_mₑ": 1.9, "hole_masses_by_direction_mₑ": {"in the ab plane": 2.5, "along c": 1.2}, "hole_density_of_states_mass_mₑ": 3.0, "effective_density_of_valence_states_at_300_K_per_cm3": 1.3e+20, "valence_top_at": "zone-boundary point k = (0.5, 0.5, 0)", "distance_to_the_next_valence_band_eV": 0.0}, "structure": {"cell": {"a": 4.138, "c": 20.96}, "sites": [["Sr", "2a", 0, 0, 0], ["Sr", "4e", 0, 0, 0.1863], ["Zr", "4e", 0, 0, 0.3999], ["O", "2b", 0, 0, 0.5], ["O", "4e", 0, 0, 0.3007], ["O", "8g", 0, 0.5, 0.0982]], "relaxed_in": "r²SCAN", "starting_structure": "a calculated one from the Materials Project"}, "ground_state": {"method": "r²SCAN", "program": "dft", "energy_above_hull_meV_per_atom": 37, "magnetic_order": "none"}, "notes_on_the_results": {"notes": ["The remaining notes are on the crystal's structure and ground state.", "Another structure of this formula, one built by analogy in space group Ccce, lies 21 meV per atom below the crystal."]}, "run_times": {"this_property": ["r²SCAN single point with band energies (12 atoms, 64 k-points, bands at 40 k-points): 5 s on 4 vCPUs (AMD EPYC).", "r²SCAN single point with band energies, 5 runs (12 atoms, 64 k-points): from 5 s (bands at 180 k-points) to 15 s (bands at 320 k-points) on 16 vCPUs, summing to 44 s.", "BoltzTraP2, band interpolation and Boltzmann transport (12 atoms, 7 bands, 510 irreducible k-points): 24 s on 4 vCPUs (AMD EPYC).", "Together these used 14 vCPU-minutes."]}}